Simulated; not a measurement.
{"title": "A matched pair for the selective deposition of Mo: MoCl₅, with BuCN as the inhibitor, on W(110) and on SiO₂", "precursor": "MoCl₅ [molybdenum pentachloride]", "inhibitor": "BuCN [pentanenitrile]", "series": ["Selective deposition: MoCl₅ [molybdenum pentachloride], after each inhibitor, on two surfaces. The first is bare W(110), and the second is amorphous SiO₂ with 4.1 OH per nm²"], "method": "Plane-wave PAW DFT, on periodic slabs. Learned potentials quenched any glass and proposed the poses and paths, and r²SCAN+rVV10 refined the lowest, so it gives the structures, bond lengths and charges. The other functionals' energies are single points on those structures, with hybrids only where the slab has a gap. A lower pose or path may exist, and only a few sorts of first reaction were searched. On a layer those were up to three sorts at what is left of the surface, and one attack on the inhibitor.", "known_errors": "Such calculations failed our test of whether they predict a measured selectivity. A kinetic rule, which we fixed beforehand, turned their energies into a call of growth on one surface, on the other, or with no selectivity. It was right for 22 of 50 published cases (44%), where always saying “no selectivity” is right for 25. Of the 25 selective cases it got 6 and had 3 backwards, and it called 9 of the other 25 selective. Where all the functionals agreed it was right for 19 of 38. On 24 further cases it got 11, as does that same guess. This tests the slabs, the energies and that rule together, and says nothing of any one energy's accuracy. The simpler comparisons of rates that are given here weren't tested themselves, and neither they nor the methods' agreement should be read as a forecast of whether or where a film grows. Each surface is one small, ideal patch, which is taken to stay as it is. A rate is that of the most reactive site that was found, however scarce, so a face with few such sites can seem as reactive as one with many. Steps, grain boundaries, dirt, later reactions, the precursor's decomposition in the gas and the growth of nuclei are left out, so a ratio of first steps' rates isn't a film's selectivity. This method's transition states missed our check against measurements: r²SCAN+rVV10 put 18 of 19, mostly of small molecules on silicon and metals, lower against the gas than experiments do, and was off by 0.38 eV on average (76% of their mean size, or 3.7 decades in a rate at 250 °C), and rev-vdW-DF2 by 0.30 eV (59%). A second check judged r²SCAN+rVV10's mean errors by pass marks that we fixed beforehand. Its measurements are mostly of small molecules, and its desorptions mostly of weakly bound ones, near 200 K. The 55 free-energy barriers to desorption from metals were 22% off, mostly too high, which passes, but is no better than guessing one value for all (rev-vdW-DF2 was 30% off, mostly too low, and misses). Without Au and Ag r²SCAN+rVV10's error is 32%, which would miss. The 31 on bare oxides and graphite were 18% off, which passes (rev-vdW-DF2 was 29% off, and misses). The 20 prefactors of desorption were 1.5 decades off, mostly too high, which only just passes, but is no better than guessing one value for all. The 16 free-energy barriers to a first reaction on metals were 26% off, mostly too low, which misses (rev-vdW-DF2 was 26% off, mostly too low, and misses). The 14 free-energy barriers to a layer's decomposition on metals were 51% off, mostly too high, which misses, and is no better than guessing one value for all (rev-vdW-DF2 was 50% off, and misses). The worst was four times too high, in a perfect layer that left its fragments no free site, and 3 more layers gave no value. The 10 chances that a precursor reacts at a collision were 4.2 decades off, too high in 8, which misses, and is no better than guessing one value for all (rev-vdW-DF2 was 4.0 decades off, too high in 8, and misses). About half of those references are our estimates from the dose that saturates a face, whereas the calculation is for its best site. The 12 chances that H₂ or CH₄ reacts at a collision with a metal were 1.6 decades off, too high in 12, which passes (rev-vdW-DF2 was 1.0 decades off, too high in 10, and passes). The 43 full layers' densities were 27% off, which misses. On metals the outcome was right for 42 of 43 molecules that react on heating, and 18 of 27 that leave whole, which misses. Another 5 of its slowest cases hadn't ended. No rate was checked for a precursor of Mo, Ru or Hf, on a native oxide, or for any precursor on a layer. The SiO₂ slab isn't in its lowest form. The values here count from the slab as it was prepared, unless they say otherwise.", "definitions": "Energies are electronic ones, in eV, with no zero-point term. A binding energy, a top and a reaction energy count from the surface and the molecule apart, and are negative where they lie lower. A reaction's top is its highest saddle, or what stands in for one, and its products may lie higher still. Its barrier is that top above the whole molecule's bound state, as it's given. No barrier was searched between that state and the gas or a path's start, so the desorption barrier is taken as the binding's size. A reaction's values are those of the site where its path was followed, and its product may lie lower at another. A table of the fastest reaction's rates takes each method's own fastest at each temperature. But on a layer each reaction's way in from the gas was followed too, and gives the top where it's the harder step. A star marks what is bound to the surface, and ·H a molecule or ligand that has taken up a hydrogen.", "rates": {"about": "Rates are by transition-state theory, from each named method's energies on r²SCAN+rVV10's structures, with a value for each temperature. The spread is the range of the methods' logarithms. rev-vdW-DF2 and optB88-vdW are close kin, so their agreement shows little. Gases are ideal, with their translation, rigid rotation, symmetry number and spin. Calculated vibrations are r²SCAN+rVV10's harmonic ones, of the whole molecule and of the surface's light atoms that it engages. A small imaginary one counts as real, and any under 50 cm⁻¹ is raised to that. Vibrations from the clean face are r²SCAN+rVV10's harmonic ones for the same sort of state without the inhibitor, so they leave out any entropy that crowding takes. Estimated vibrations come from a rule of ours, which turns a gas's rigid motions into soft vibrations and is fitted to calculated ones, so their prefactors are only typical ones. On 919 calculated states, most of them outside that fit, it misses the free energy's thermal part by 12% on average (about 13-fold in a rate at 280 °C), and by far more with bulky ligands, so it's shifted to match a like calculated state where there is one. Every site is taken to cover 0.2 nm², to match the calculated one, to ignore its neighbours and to trap each molecule that strikes it while it's empty. Desorption follows from that by detailed balance. “At once” marks a constant over kT/h, about 10¹³ s⁻¹, where this theory fails and no spread is given. A reaction's rate is how fast an unreacted site is converted for good, if that were its only reaction. A product can fall back until its by-product leaves, or until a further step uses it up, which is assumed to take a second. Only the time that a site spends unreacted is counted, so a rate can exceed that step's. A reaction with no barrier, whose product lies below the bound molecule, is taken straight from the gas, with no wait as that molecule, so its rate is an upper limit. An H atom that splits off an arriving molecule on a metal is assumed not to return. The rate includes the wait for a molecule, so it can't exceed the collisions, and methods that all reach that limit may still differ on the barrier. Tunnelling, other conformers and a weakly bound molecule's free gliding are left out, so the spread isn't the whole error. These are single steps on an ideal face, and not rates of growth.", "celsius": [250, 400, 550], "pressures_Pa": {"precursor": 10, "inhibitor": 100}}, "surfaces": {"W(110)": {"is": "bare W(110)", "work_function_eV": {"r²SCAN+rVV10": 4.99}}, "SiO₂": {"is": "amorphous SiO₂ with 4.1 OH per nm²", "note": "This is one patch of 1.5 nm² of one glass, whose sites differ from each other and from other patches'. It has strained small rings, and hollows about 5 Å deep.", "slab's_band_edges_from_the_vacuum_eV": {"r²SCAN+rVV10": {"highest_filled": -8.15, "lowest_empty": -1.93}, "HSE06-D3(BJ)": {"highest_filled": -9.09, "lowest_empty": -1.75}}}}, "precursor_on_the_clean_surfaces": {"W(110)": {"cell": "1.13 nm², 64 atoms before the gas, 3×3 k-points and 510 eV", "doubts": ["Some of these results are doubtful; see the notes after them."], "whole_molecule": {"held_by": "4 bonds between its Mo and the face's W and 6 bonds between its Cl and the face's W", "shortest_distances_Å": {"its Mo to the face's W": 2.74, "its Cl to the face's W": 2.42}, "its_most_stretched_bond": "Mo–Cl, by 18%", "bader_charge_of_the_bound_molecule_e": -1.73, "binding_energy_eV": {"r²SCAN+rVV10": -6.79, "rev-vdW-DF2": -6.19, "optB88-vdW": -6.05, "spread": "0.74 eV (11%)"}, "vibrations": "calculated", "desorption": {"log10_prefactor_per_second_at_400_C": 18.0, "log10_rate_constant_per_second": {"r²SCAN+rVV10": [-46.1, -31.8, -22.7], "rev-vdW-DF2": [-40.3, -27.3, -19.1], "optB88-vdW": [-39.0, -26.3, -18.2], "spread": [7.1, 5.5, 4.5]}}}, "fastest_reaction_by_r²SCAN+rVV10_at_400_C": {"equation": "MoCl₅ → MoCl₄* + Cl*", "doubts": ["Some of these results are doubtful; see the notes after them."], "sort": "scission of its Mo–Cl bond", "lengths_at_its_top_Å": {"Mo–Cl, parting": 2.69}, "bader_charge_of_the_gas's_atoms_at_its_end_e": -1.92, "barrier_eV": {"r²SCAN+rVV10": 0.03, "rev-vdW-DF2": 0.05, "optB88-vdW": 0.05, "spread": "0.02 eV"}, "top_eV": {"r²SCAN+rVV10": -6.76, "rev-vdW-DF2": -6.14, "optB88-vdW": -5.99, "spread": "0.77 eV (11%)"}, "vibrations": "calculated", "log10_prefactor_per_second_at_400_C": 12.5, "notes_on_the_results": {"doubts": ["By r²SCAN+rVV10 at 400 °C its product mostly falls back, so its rate rests on the assumed further step, and would be higher if that is quicker, as when its parts move apart on the metal or one of them desorbs."]}}, "notes_on_the_results": {"doubts": ["The search for poses also met a reacted state (MoCl₅ → MoCl₃* + Cl* + Cl*) at about -7.4 eV in r²SCAN+rVV10, below the bound molecule and every product on the surface that is given. No path to it is given, so the molecule may be held more firmly than these values and rates suggest."]}}, "SiO₂": {"cell": "1.45 nm², 101 atoms before the gas, 1×1 k-points and 540 eV", "whole_molecule": {"held_by": "1 bond between its Mo and the face's O and 1 hydrogen bond between its Cl and the face's H", "shortest_distances_Å": {"its Mo to the face's O": 2.28, "its Cl to the face's H": 2.11}, "bader_charge_of_the_bound_molecule_e": -0.04, "binding_energy_eV": {"r²SCAN+rVV10": -1.08, "rev-vdW-DF2": -0.9, "optB88-vdW": -1.18, "HSE06-D3(BJ)": -1.15, "spread": "0.28 eV (26%)"}, "vibrations": "calculated", "desorption": {"log10_prefactor_per_second_at_400_C": 17.6, "log10_rate_constant_per_second": {"r²SCAN+rVV10": [8.3, 10.4, 11.7], "rev-vdW-DF2": [10.0, 11.7, 12.8], "optB88-vdW": [7.4, 9.7, 11.1], "HSE06-D3(BJ)": [7.6, 9.9, 11.3], "spread": [2.6, 2.0, 1.7]}}}, "fastest_reaction_by_r²SCAN+rVV10_at_400_C": {"equation": "O–H* + MoCl₅ → O–MoCl₄* + HCl", "doubts": ["Some of these results are doubtful; see the notes after them."], "sort": "exchange of its Cl with the face's O–H", "lengths_at_its_top_Å": {"O–H, parting": 1.83, "H–Cl, forming": 1.31, "Mo–O, forming": 1.96}, "barrier_eV": {"r²SCAN+rVV10": 0.66, "rev-vdW-DF2": 0.6, "optB88-vdW": 0.56, "HSE06-D3(BJ)": 0.64, "spread": "0.10 eV (15%)"}, "top_eV": {"r²SCAN+rVV10": -0.41, "rev-vdW-DF2": -0.31, "optB88-vdW": -0.62, "HSE06-D3(BJ)": -0.51, "spread": "0.31 eV (76%)"}, "reaction_energy_with_the_by_product_in_the_gas_eV": {"r²SCAN+rVV10": -0.2, "rev-vdW-DF2": -0.15, "optB88-vdW": -0.4, "HSE06-D3(BJ)": -0.35, "spread": "0.25 eV (125%)"}, "the_same_with_the_product_settled_to_a_lower_form_which_the_rates_do_not_use_eV": {"r²SCAN+rVV10": -0.67, "rev-vdW-DF2": -0.5, "optB88-vdW": -0.65, "HSE06-D3(BJ)": -0.72, "spread": "0.22 eV (33%)"}, "desorption_barrier_of_the_by_product_eV": {"r²SCAN+rVV10": 0.34, "rev-vdW-DF2": 0.31, "optB88-vdW": 0.4, "HSE06-D3(BJ)": 0.37, "spread": "0.09 eV (26%)"}, "vibrations": "calculated", "log10_prefactor_per_second_at_400_C": 13.3, "notes_on_the_results": {"doubts": ["Another proposed path, which might be lower, came to nothing in DFT."]}}, "other_reactions": [{"equation": "MoCl₅ → MoCl₄* + Cl*", "no_result": "DFT followed it, but its top, its product or its rate was unsound, so its values are left out. As calculated it wasn't clearly faster than those that are given, though it might be."}]}}, "inhibitor_on_the_clean_surfaces": {"W(110)": {"cell": "1.13 nm², 64 atoms before the gas, 3×3 k-points and 510 eV", "whole_molecule": {"held_by": "3 bonds between its N and the face's W and 3 bonds between its C and the face's W", "shortest_distances_Å": {"its N to the face's W": 2.01, "its C to the face's W": 2.19}, "its_most_stretched_bond": "C–N, by 20%", "bader_charge_of_the_bound_molecule_e": -1.48, "binding_energy_eV": {"r²SCAN+rVV10": -4.14, "rev-vdW-DF2": -3.66, "optB88-vdW": -3.53, "spread": "0.61 eV (15%)"}, "vibrations": "calculated", "desorption": {"log10_prefactor_per_second_at_400_C": 18.7, "log10_rate_constant_per_second": {"r²SCAN+rVV10": [-20.7, -11.9, -6.4], "rev-vdW-DF2": [-16.2, -8.4, -3.5], "optB88-vdW": [-14.8, -7.3, -2.6], "spread": [5.9, 4.6, 3.8]}}}, "fastest_reaction_by_r²SCAN+rVV10_at_400_C": {"equation": "BuCN → C₅H₈N* + H*, by C–H scission", "doubts": ["Some of these results are doubtful; see the notes after them."], "sort": "scission of one of its C–H bonds", "lengths_at_its_top_Å": {"C–H, parting": 1.59}, "bader_charge_of_the_gas's_atoms_at_its_end_e": -2.42, "barrier_eV": {"r²SCAN+rVV10": 0.77, "rev-vdW-DF2": 0.77, "optB88-vdW": 0.87, "spread": "0.10 eV (13%)"}, "top_eV": {"r²SCAN+rVV10": -3.37, "rev-vdW-DF2": -2.89, "optB88-vdW": -2.66, "spread": "0.71 eV (21%)"}, "reaction_energy_eV": {"r²SCAN+rVV10": -4.5, "rev-vdW-DF2": -3.88, "optB88-vdW": -3.62, "spread": "0.88 eV (20%)"}, "vibrations": "calculated", "log10_prefactor_per_second_at_400_C": 12.5, "notes_on_the_results": {"doubts": ["By r²SCAN+rVV10 at 400 °C its H could return within a second, so its rate holds only if that H is carried off."]}}, "log10_rate_of_the_fastest_reaction_per_site_per_second": {"r²SCAN+rVV10": [5.4, 5.3, 5.3], "rev-vdW-DF2": [5.4, 5.3, 5.3], "optB88-vdW": [5.1, 5.3, 5.3], "spread": [0.3, 0.0, 0.0]}}, "SiO₂": {"cell": "1.45 nm², 101 atoms before the gas, 1×1 k-points and 540 eV", "whole_molecule": {"held_by": "2 hydrogen bonds between its N and the face's H", "shortest_distances_Å": {"its N to the face's H": 1.78}, "bader_charge_of_the_bound_molecule_e": 0.05, "binding_energy_eV": {"r²SCAN+rVV10": -1.25, "rev-vdW-DF2": -1.19, "optB88-vdW": -1.45, "HSE06-D3(BJ)": -1.32, "ωB97M-V": -1.25, "spread": "0.26 eV (21%)"}, "vibrations": "calculated", "desorption": {"log10_prefactor_per_second_at_400_C": 18.0, "log10_rate_constant_per_second": {"r²SCAN+rVV10": [7.2, 9.6, 11.1], "rev-vdW-DF2": [7.7, 10.0, 11.4], "optB88-vdW": [5.2, 8.1, 9.9], "HSE06-D3(BJ)": [6.5, 9.1, 10.7], "ωB97M-V": [7.2, 9.6, 11.1], "spread": [2.5]}}}, "fastest_reaction_by_r²SCAN+rVV10_at_400_C": {"equation": "O–H* + BuCN → O–(BuCN·H)*", "doubts": ["Some of these results are doubtful; see the notes after them."], "sort": "addition of the face's O–H across its C≡N bond", "lengths_at_its_top_Å": {"O–H, parting": 1.35, "H–N, forming": 1.16, "C–O, forming": 2.01}, "bader_charge_of_the_gas's_atoms_at_its_end_e": 0.2, "barrier_eV": {"r²SCAN+rVV10": 1.8, "rev-vdW-DF2": 1.73, "optB88-vdW": 1.91, "HSE06-D3(BJ)": 2.05, "ωB97M-V": 2.2, "spread": "0.47 eV (26%)"}, "top_eV": {"r²SCAN+rVV10": 0.55, "rev-vdW-DF2": 0.54, "optB88-vdW": 0.46, "HSE06-D3(BJ)": 0.73, "ωB97M-V": 0.95, "spread": "0.49 eV (89%)"}, "reaction_energy_eV": {"r²SCAN+rVV10": -0.51, "rev-vdW-DF2": -0.38, "optB88-vdW": -0.46, "HSE06-D3(BJ)": -0.51, "ωB97M-V": -0.38, "spread": "0.13 eV (25%)"}, "vibrations": "calculated", "log10_prefactor_per_second_at_400_C": 12.8, "notes_on_the_results": {"doubts": ["By r²SCAN+rVV10 at 400 °C its product mostly falls back, so its rate rests on the assumed further step, and would be higher if that is quicker.", "Another proposed path, which might be lower, came to nothing in DFT."]}}, "log10_rate_of_the_fastest_reaction_per_site_per_second": {"r²SCAN+rVV10": [-9.8, -10.6, -11.2], "rev-vdW-DF2": [-11.0, -11.6, -11.9], "optB88-vdW": [-10.7, -11.0, -11.5], "HSE06-D3(BJ)": [-9.8, -10.7, -11.2], "ωB97M-V": [-11.1, -11.6, -12.0], "spread": [1.0, 0.8]}}}, "inhibitor_layers": {"W(110)": {"form": "a layer of C₅H₈N from BuCN, held by N–W and C–W bonds (BuCN → C₅H₈N* + ½ H₂)", "molecules_in_the_cell": 4, "molecules_per_nm2": 2.7, "height_Å": 4.2, "bonds_to_the_face": {"C–W": {"for_each_molecule": 5.0, "mean_Å": 2.33}, "N–W": {"for_each_molecule": 3.0, "mean_Å": 2.12}}, "share_of_the_face_hidden_from_above": 0.86, "widest_opening_from_above_Å": 2.5, "widest_opening_with_one_missing_Å": 3.8, "energy_of_adding_the_first_eV": {"r²SCAN+rVV10": -3.46, "rev-vdW-DF2": -3.03, "optB88-vdW": -2.81, "spread": "0.65 eV (19%)"}}, "SiO₂": {"no_layer": "No layer was built, since by r²SCAN+rVV10 the whole molecule leaves within a second even at 100 °C, and no reaction that was found would leave a lasting product within an hour at 1 kPa and up to 400 °C."}}, "precursor_on_a_full_layer": {"W(110)": {"cell": "1.48 nm², with 140 atoms in the slab and its layer, 2×2 k-points and a cutoff of 510 eV", "not_searched": ["No further reaction was searched, since in the learned potential the precursor reacts freely with the face itself."], "whole_molecule": {"held_by": "bonding of its Cl to the face's W", "shortest_distances_Å": {"its Cl to the face's W": 2.79}, "height_of_its_Mo_above_the_undisturbed_layer's_highest_heavy_atom_Å": 1.8, "bader_charge_of_the_bound_molecule_e": -0.98, "binding_energy_eV": {"r²SCAN+rVV10": -2.1, "rev-vdW-DF2": -1.54, "optB88-vdW": -1.75, "spread": "0.56 eV (27%)"}, "vibrations": "estimated", "desorption": {"log10_prefactor_per_second_at_400_C": 18.7, "log10_rate_constant_per_second": {"r²SCAN+rVV10": [-0.8, 3.6, 6.3], "rev-vdW-DF2": [4.6, 7.7, 9.7], "optB88-vdW": [2.6, 6.2, 8.4], "spread": [5.4, 4.1, 3.4]}}}, "fastest_reaction_by_r²SCAN+rVV10_at_400_C": {"equation": "MoCl₅ → its products* (Mo–Cl parted)", "doubts": ["Some of these results are doubtful; see the notes after them."], "sort": "the reaction of a pose as DFT relaxed it", "reaction_energy_eV": {"r²SCAN+rVV10": -2.29, "rev-vdW-DF2": -1.71, "optB88-vdW": -1.92, "spread": "0.58 eV (25%)"}, "vibrations": "estimated", "notes_on_the_results": {"doubts": ["No barrier was found on the path to its product. By r²SCAN+rVV10 at 400 °C its product mostly falls back, so its rate rests on the assumed further step, and would be higher if that is quicker.", "That nothing hinders its way from the gas is the learned potential's finding alone."]}}, "log10_rate_of_the_fastest_reaction_per_site_per_second": {"r²SCAN+rVV10": [4.1, 2.5, -0.4], "rev-vdW-DF2": [2.4, -1.1, -3.4], "optB88-vdW": [3.5, -0.3, -2.7], "spread": [1.7, 3.6, 3.0]}, "other_reactions": [{"equation": "MoCl₅ → MoCl₄* + Cl*", "doubts": ["Some of these results are doubtful; see the notes after them."], "r²SCAN+rVV10": {"top_eV": -1.83, "reaction_energy_eV": -2.04}, "notes_on_the_results": {"doubts": ["At 400 °C its product mostly falls back.", "Its saddle wasn't followed down to the reactants and the products.", "The search moved inhibitors by up to 2.0 Å across the face, and the energies include that. No barrier to those moves was calculated, so the layer may block more than this shows."]}}]}}, "precursor_on_a_layer_with_one_molecule_missing": {"W(110)": {"cell": "1.48 nm², with 126 atoms in the slab and its layer, 2×2 k-points and a cutoff of 510 eV", "not_searched": ["No further reaction was searched, since in the learned potential the precursor reacts freely with the face itself."], "whole_molecule": {"held_by": "bonding of its Mo to the face's W and bonding of its Cl to the face's W", "shortest_distances_Å": {"its Mo to the face's W": 2.64}, "height_of_its_Mo_above_the_undisturbed_layer's_highest_heavy_atom_Å": -0.9, "bader_charge_of_the_bound_molecule_e": -1.92, "binding_energy_eV": {"r²SCAN+rVV10": -4.79, "rev-vdW-DF2": -4.36, "optB88-vdW": -4.27, "spread": "0.52 eV (11%)"}, "vibrations": "estimated", "desorption": {"log10_prefactor_per_second_at_400_C": 18.7, "log10_rate_constant_per_second": {"r²SCAN+rVV10": [-26.7, -16.6, -10.2], "rev-vdW-DF2": [-22.6, -13.4, -7.5], "optB88-vdW": [-21.7, -12.7, -7.0], "spread": [5.0, 3.9, 3.2]}}}, "fastest_reaction_by_r²SCAN+rVV10_at_400_C": {"equation": "MoCl₅ → its products* (Mo–Cl parted)", "doubts": ["Some of these results are doubtful; see the notes after them."], "sort": "the reaction of a pose as DFT relaxed it", "reaction_energy_eV": {"r²SCAN+rVV10": -5.2, "rev-vdW-DF2": -4.75, "optB88-vdW": -4.72, "spread": "0.48 eV (9%)"}, "vibrations": "estimated", "notes_on_the_results": {"doubts": ["No barrier was found on the path to its product, so its rate is an upper limit.", "That nothing hinders its way from the gas is the learned potential's finding alone."]}}, "log10_rate_of_the_fastest_reaction_per_site_per_second": {"r²SCAN+rVV10": [4.1, 4.1, 4.0], "rev-vdW-DF2": [4.1, 4.1, 4.0], "optB88-vdW": [4.1, 4.1, 4.0], "spread": [0.0, 0.0, 0.0]}, "other_reactions": [{"doubts": ["Some of these results are doubtful; see the notes after them."], "r²SCAN+rVV10": {"top_eV": -4.99, "reaction_energy_eV": -6.18}, "notes_on_the_results": {"doubts": ["Its top is a constrained structure, and no saddle.", "Its top is a structure with its reacting bonds held near the proposed lengths, since DFT's own scan from there met no smooth crest (a tenth of such scans rose by over 0.2 eV and then fell).", "Other bonds changed too, or an inhibitor was pushed up, and the energies include that."]}}]}}, "comparison": {"about": "These are calculated steps on ideal slabs, and no forecast of whether or where a film grows, even where the methods agree. A rule that we built on such steps called 22 of 50 published cases of selective deposition rightly (44%), where always saying “no selectivity” gets 25. What follows comes from the same states as the rates above. The precursor's uptake is how often an empty site gains it for at least a second. Where the bound molecule stays that long, every collision is assumed to count, less any that a calculated saddle before that state turns back. Otherwise it's the collisions times the chance of its likeliest reaction that leaves its central atom there. It has a range where a product can fall back or carry that atom off, or where the whole molecule, if it ignored its neighbours, would fill most sites but leaves within a second, as the further step that uses that state up takes a second or no time. Where r²SCAN+rVV10 has a by-product leave within that second, its calculated exit is the further step, and gives no range. By our own criterion the inhibitor stays where a lone molecule takes the layer's form within 100 s at 100 Pa, and then can't return to the gas within a second. A form that loses an H to a metal, or an acidic one to a bare metallic nitride's N or a metal's adsorbed O (whose hop to the metal is assumed), stays instead unless it's over 0.2 eV uphill in free energy, with that H adsorbed or gone as H₂ at 0.1 Pa, and always where we lack the H's energy. The layer is then taken to be complete, unless heat removes one of its molecules, or takes one over the top of a scission on a metal (other than a β hydrogen's), within a second, which may only thin it, and the precursor then has no rate. Nor has it where a form that wouldn't last crosses such a top, or loses one of two fragments other than H, sooner than it returns to the gas. Otherwise, where no form stays the surface is taken to be clean, though a few molecules may still break there, and where only another form does, whose layer wasn't calculated, the precursor has no rate. A layer is full by our own cut-off on what a further molecule gains, and a missing molecule's site is as it was before the inhibitor came. Further bonds, cross-links and reactions of a molecule's leftover ligands are left out, and only a few sorts of loss were searched. A form that has given off a by-product is assumed not to return, though on a hydroxylated oxide it might, by taking a neighbouring OH's proton.", "the_inhibitor's_fate": {"W(110)": {"note": "These leave out its decomposition, which has no calculated rate.", "r²SCAN+rVV10": ["stays unless it decomposes", "stays unless it decomposes", "stays unless it decomposes"], "rev-vdW-DF2": ["stays unless it decomposes", "stays unless it decomposes", "stays unless it decomposes"], "optB88-vdW": ["stays unless it decomposes", "stays unless it decomposes", "stays unless it decomposes"]}, "SiO₂": {"r²SCAN+rVV10": ["doesn't stay", "doesn't stay", "doesn't stay"], "rev-vdW-DF2": ["doesn't stay", "doesn't stay", "doesn't stay"], "optB88-vdW": ["doesn't stay", "doesn't stay", "doesn't stay"], "HSE06-D3(BJ)": ["doesn't stay", "doesn't stay", "doesn't stay"], "ωB97M-V": ["doesn't stay", "doesn't stay", "doesn't stay"]}}, "log10_of_the_precursor's_uptake_on_W(110)_over_that_on_SiO₂": {"without the inhibitor": {"r²SCAN+rVV10": [1.0, 1.8, 2.2], "rev-vdW-DF2": [2.0, 2.5, 2.8], "optB88-vdW": [0.0, 0.4, 1.0], "spread": [2.0, 2.1, 1.8]}}, "at_400_C": {"the inhibitor": "By r²SCAN+rVV10, on W(110) the inhibitor stays unless it decomposes, and on SiO₂ it doesn't stay. On W(110) no rate is given for the layer's loss by heat or H₂.", "without the inhibitor": "By r²SCAN+rVV10, on W(110) the precursor binds by 6.8 eV and stays, and is assumed to be taken up at every collision, which is an upper limit, as any barrier on its way in is left out. On SiO₂ the precursor is taken up by reacting (O–H* + MoCl₅ → O–MoCl₄* + HCl), at about 10^2 s⁻¹. On SiO₂ that reaction may have an easier way than the one that is given, so the rate may be too low. Its calculated uptake is at least tenfold faster on W(110) by r²SCAN+rVV10 and rev-vdW-DF2, but within tenfold on the two by optB88-vdW. It's over 1 s⁻¹ on both by all 3 methods."}}, "run_times": {"about": "Measured hours of all the calculations that this pair draws on, most of which other records share. A card is a GPU.", "programs": ["dft", "dft", "PET-MAD-S 1.6.0", "simple-dftd3 1.7"], "r²SCAN+rVV10": {"core_hours": 754.44}, "rev-vdW-DF2": {"core_hours": 93.82}, "optB88-vdW": {"core_hours": 91.22}, "HSE06-D3(BJ)": {"core_hours": 11.12, "card_hours": 0.06}, "ωB97M-V": {"core_hours": 16.93, "card_hours": 0.01}, "searches, and other runs": {"core_hours": 187.0, "card_hours": 0.15}}}